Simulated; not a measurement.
{"formula": "Ti2AsN", "space_group": "R3m", "property": "relaxed structure and formation energy", "method": {"name": "r²SCAN", "program": "dft", "known_error": "On compounds other than oxides and halides in our tests, it missed measured formation enthalpies by 0.06 eV per atom and volumes by 1.6% on average. Its competing phases and elements may have used any of our builds. Put on one zero, their energies agreed within 0.13 meV per atom in nine of ten, but about one magnetic run in fifty ended in another state."}, "notes": ["A learned potential took the relaxation's first steps, and DFT finished it. No distortion of lower symmetry was looked for, except any that an order of spins or orbitals brings, so the crystal may be unstable against one.", "The hull is built from a list of measured and predicted phases of these elements, in the same method. Most of those were relaxed by a learned potential and then loosely by DFT, which in a few left the potential's cell as it was.", "In our tests the cohesive energies of 22 transition metals missed by 0.4 eV per atom on average, and a compound carries its elements' errors in proportion.", "The states at the Fermi level are averaged over about 0.1 eV.", "A label such as Ti1 counts that element's sites, in the structure's order.", "The formation energy is relative to ω-Ti (lower in r²SCAN than its usual form), black As (not its usual form) and N₂ molecules.", "Our list of phases has no other structure of this formula, so none was compared."], "structure": {"cell": {"a": 3.175, "c": 17.625}, "sites": [["Ti", "3a", 0, 0, 0], ["Ti", "3a", 0, 0, 0.2083], ["As", "3a", 0, 0, 0.438], ["N", "3a", 0, 0, 0.6081]], "relaxed_in": "r²SCAN", "before_relaxation": {"source": "a calculated one from the Alexandria database", "space_group": "R3m", "cell": {"a": 3.18, "c": 17.796}, "sites": [["Ti", "3a", 0, 0, 0], ["Ti", "3a", 0, 0, 0.2092], ["As", "3a", 0, 0, 0.4383], ["N", "3a", 0, 0, 0.6077]]}}, "values": {"formation_energy_eV_per_atom": -1.394, "energy_above_hull_meV_per_atom": 107, "cohesive_energy_eV_per_atom": 5.65, "band_gap_eV": 0.0, "states_at_fermi_level_per_eV_per_atom": 0.16, "unenhanced_sommerfeld_coefficient_mJ_per_K2_per_mol_of_atoms": 0.37, "density_g_per_cm3": 5.98, "volume_Å3_per_atom": 12.82, "magnetic_order": "none", "dimensions_of_bonding": 3, "is_polar": true, "nearest_neighbours_Å": {"Ti–N": 2.1, "Ti–As": 2.59}, "neighbours": {"Ti1": "3 N at 2.10 Å, 3 As at 2.60 Å and 9 Ti (3 at 2.87 and 6 at 3.17 Å) [TiN₃As₃ octahedron, angles 75 to 98°]", "Ti2": "3 N at 2.18 Å, 3 As at 2.59 Å and 9 Ti (3 at 2.87 and 6 at 3.17 Å) [TiN₃As₃ trigonal prism]", "As": "6 Ti (3 at 2.59 and 3 at 2.60 Å)", "N": "6 Ti (3 at 2.10 and 3 at 2.18 Å)"}, "lowest_mixture_of_other_formulas": [{"formula": "TiAs", "space_group": "P6_3/mmc", "share_of_atoms": 0.5, "formation_energy_eV_per_atom": -1.06, "structure_is_from": "the Materials Project"}, {"formula": "TiN", "space_group": "Fm-3m", "share_of_atoms": 0.5, "formation_energy_eV_per_atom": -1.943, "structure_is_from": "the Materials Project"}], "energy_above_that_mixture_meV_per_atom": 107}, "notes_on_the_results": {"notes": ["Through its 3 As and 3 N, each Ti shares a face with 1 Ti, edges with 9 Ti, and corners with 9 Ti (Ti–N/As–Ti 139 to 177°).", "No lower state came from starting with parallel spins.", "Its electrons could fill whole bands, but these overlap the next by at least 0.93 eV."]}, "run_times": {"relaxation_and_ground_state": ["The learned potential PET-MAD, first guess at the structure, which DFT may not use (4 atoms): 7 s on 4 vCPUs (AMD EPYC).", "r²SCAN single point, 4 runs (4 atoms): from 6 s (722 k-points, light settings) to 10 s (722 k-points, spin-polarised, light settings) on 4 vCPUs (Intel Xeon), summing to 33 s.", "r²SCAN relaxation (4 atoms, 864 k-points, 6 steps): 14 s on 4 vCPUs (Intel Xeon).", "r²SCAN relaxation (4 atoms, 4,624 k-points, 5 steps): 9 s on 16 vCPUs (AMD EPYC).", "r²SCAN single point with band energies (4 atoms, 864 k-points, bands at 438 k-points): 22 s on 4 vCPUs (Intel Xeon).", "Together these used 7.5 vCPU-minutes."]}}